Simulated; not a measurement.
{"formula": "CsNpTeSe", "space_group": "R3m", "property": "refractive index and optical absorption", "method": {"name": "r²SCAN+rVV10 by independent particles, moved to HSE06's gap, without excitons, local fields, phonons or spin–orbit coupling", "program": "dft", "known_error": "We have no test on magnets, and in our tests on 54 other crystals with direct gaps over 1.2 eV, it missed the refractive index measured below the gap by 3% on average."}, "notes": ["In a magnet one shift for all transitions is crude, and those within an ion's own shell, which colour many such crystals, are missing. Its magnetic order, with its orbitals, has less symmetry than the given structure, and so adds to any difference between polarisations. Domains, or warmth, would average that part out. With Np, spin–orbit coupling could lower the edge by anything from almost nothing to about 1.2 eV, and no value from this spectrum is corrected for that. If p, d or f levels of Np and Te form a band edge, spin–orbit coupling mixes them, which can brighten a weak or forbidden transition, though not one that parity forbids, and can shrink the spread between polarisations. r²SCAN+rVV10 misplaces the f levels of Np, so the transitions from or to them are unreliable.", "Spin–orbit coupling, which is left out, splits a partly filled f shell, and may change the gap and this spectrum markedly.", "The onsets share the error of HSE06's gap. We have no test on such magnets, and in our tests on four magnetic dioxides of actinides HSE06 missed the measured gap by 0.3 eV on average.", "The remaining notes are on the crystal's structure and ground state.", "A partly filled 5f shell has several states in r²SCAN, and a calculation can end in one that is up to 0.1 eV per atom above the lowest, with another gap and another ranking of the magnetic orders.", "The ground state's moments on neptunium are the spins alone, without the orbital moments that spin–orbit coupling brings. The real moments on neptunium, and their order, may be quite different, or they may vanish.", "r²SCAN puts the filled 5f levels of neptunium too high and the empty ones too low, so the real gap may be much wider than r²SCAN's.", "With spin–orbit coupling a gap in r²SCAN+rVV10 is usually too narrow, so it needn't be nearer the real one than the gap without.", "r²SCAN+rVV10 can choose the wrong magnetic order, or give one to a crystal that really has none."], "caution": "Some of these results are doubtful; see the notes after them.", "structure": {"cell": {"a": 4.458, "c": 26.112}, "sites": [["Cs", "3a", 0, 0, 0], ["Np", "3a", 0, 0, 0.1596], ["Te", "3a", 0, 0, 0.5633], ["Se", "3a", 0, 0, 0.7684]], "relaxed_in": "r²SCAN+rVV10", "starting_structure": "a calculated one from the Alexandria database"}, "values": {"refractive_index_at_long_wavelengths": 2.44, "electronic_permittivity": 5.96, "refractive_index_at_589_nm": 2.84, "refractive_index_at_589_nm_by_polarisation": {"across c": 3.0, "along c": 2.47}, "birefringence_at_long_wavelengths": 0.275, "birefringence_at_589_nm": 0.714, "abbe_number": null, "onset_of_direct_absorption_at_1_per_μm_eV": 1.92, "onset_above_band_gap_eV": 0.11, "onset_of_direct_absorption_at_10_per_μm_eV": 2.37, "direct_absorption_at_589_nm_per_μm": 6.0, "efficiency_of_an_ideal_solar_cell_0.5_μm_thick_by_direct_absorption_percent": 24.5}, "ground_state": {"method": "r²SCAN+rVV10", "program": "dft", "energy_above_hull_meV_per_atom": null, "magnetic_order": "antiferromagnetic", "kind_of_order_is_decided_in_this_method": false}, "notes_on_the_results": {"notes": ["Every transition is moved up by 0.86 eV, which makes the least direct gap 1.81 eV, as in HSE06. That is also its band gap.", "The transition across r²SCAN+rVV10's least direct gap is weak: its Kane energy 2|p|²/m is 0.12 eV, as a mean over polarisations (0.17 across c and 0.00 along c). The first transition at that point whose mean Kane energy is 1 eV or more lies 1.90 eV higher.", "Some polarisation reaches 1 per μm at 1.82 eV, and at 2.36 eV all of them do, a spread of 0.54 eV. By axis, it is first reached at 1.85 eV across c and 2.36 eV along c.", "Up to 9 eV, the mean ε₂, smoothed by 0.1 eV, has peaks of 4.0 at 2.6 eV, 5.3 at 4.1 eV and 7.4 at 7.6 eV.", "Light of 589 nm lies above the direct gap, so the index there is the real part of a complex one, which we haven't tested and which can change fast with the wavelength. The mean index doesn't rise from 656 nm to 486, where it is 2.82 and 2.74, so it has no Abbe number.", "The mean indices, the absorption, its onsets and the efficiency are from n and k averaged over the three principal polarisations, whose permittivities are the eigenvalues of the complex tensor. The electronic permittivity is the mean of those eigenvalues in the static limit, and so needn't be the mean index squared. At 589 nm the three polarisations have indices of 2.47, 2.86 and 3.18, and coefficients 4πk/λ of 0.02, 0.05 and 18 per μm. The calculated state has less symmetry than the space group, so the principal polarisations aren't those that the space group singles out, and this spectrum is that of one domain. A figure across c is from ε averaged over that plane. The onsets that are given for single polarisations are for linear ones, which needn't be these. Where the polarisations differ much, a real film or powder can be far from their mean, depending on its grains' size and orientation.", "Sunlight (AM1.5G) offers 19.5 mA/cm² above the band gap of 1.81 eV, of which a film 500 nm thick on a mirror, with no reflection at its front, absorbs 17.7. With only the radiative loss of a perfect absorber with that gap, a film's efficiency would be 24.5%.", "The order of its spins splits polarisations that the given structure makes alike, so the spread of the onsets is unsure, and the birefringence may owe something to that order."]}, "run_times": {"this_property": ["HSE06 single point with band energies (16 atoms, 15 k-points, bands at 5 k-points, spin-polarised): 71 min on 16 vCPUs (Intel Xeon).", "HSE06 single point with band energies (16 atoms, 15 k-points, bands at 6 k-points, spin-polarised): 28 min on 32 vCPUs (Intel Xeon).", "PBEsol+U single point, with its SCF unconverged (16 atoms, 5 k-points, spin-polarised): 11 min on 4 vCPUs (Intel Xeon).", "PBEsol+U single point, 2 runs (16 atoms, 5 k-points, spin-polarised): 16 s to 5.0 min each on 4 vCPUs (Intel Xeon).", "PBEsol+U search for the lowest filling of the orbitals (16 atoms, 5 k-points, spin-polarised, light settings): 5.9 min on 4 vCPUs (Intel Xeon).", "r²SCAN+rVV10 single point with independent-particle optics, 2 runs (16 atoms, 80 k-points, spin-polarised): 24 min (1 k-point for the optics, 76 empty bands) and 2.7 h (149 empty bands, k·p interpolation between the k-points) on 16 vCPUs (Intel Xeon).", "Together these used 86 vCPU-hours."]}}